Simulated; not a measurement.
{"material": "amorphous Ge₂₆Se₇₄", "family": "selector and phase-change alloys", "design": {"base": "Se", "second": "Ge", "second_percent": 26, "third": null, "third_percent": 0, "fourth": null, "fourth_percent": 0}, "nominal_atomic_percent": {"Ge": 26.0, "Se": 74.0}, "method": "One cell of this glass, which learned potentials quenched from the melt and DFT then relaxed. One cell's values scatter about the glass's. The melts were cooled under a load, which was chosen to bring six trial glasses near their measured densities. So fast a quench leaves more disorder than a real glass has, and the composition may really crystallise or unmix. VASP then calculated the cells in r²SCAN+rVV10 at one k-point, without spin. A cell counts as relaxed if no force is over 0.15 eV/Å. A learned potential proposes how the ions follow a strain or a field, and directions in which it slides are pinned. That can leave one cell's modulus a fifth too high. The moduli are Voigt's averages, an upper bound. Neighbours are counted within 0.4 Å of the sum of their covalent radii but not across four-membered rings, and their means are over the atoms. The mean bond length averages each kind of bond's median. The formation energy is from the elements' crystals and molecules, whose runs had their own cutoff and k-meshes, with no correction. The electrons' responses are plain r²SCAN's. The spectrum is of independent electrons on a finer mesh, with the empty bands raised by HSE06's shift. Tauc's line is fitted where α is 100,000 to 400,000 per cm. The index is at 1550 nm, from that spectrum alone. The index leaves out the defects' absorption, below the Tauc gap or under 0.25 eV in r²SCAN. A nearly gapless cell's index can be a fifth from the others'.", "check_against_measurements": {"summary": "Against measurements on chalcogenide films and glasses, this method's mean error, and its root-mean-square error in a change, were: density 3% low and 4% (32 cases, and 1 with no value); Young's modulus 14% low and 20% (32 cases); index 7% high and 11% (18 cases); dielectric constant κ 4% high and 24% (8 cases, and 2 with no value); Tauc gap 22% low and 29% (27 cases). Over amorphous materials of all sorts, they were 1% high and 2% for 50 bond lengths, and 1% high and 13% for 53 coordination numbers. Between like materials the Tauc gap did no better than predicting no change. There were too few cases to judge dielectric constant κ. No formation energy or thermal conductivity was compared.", "properties": {"density": {"bar": "met", "least_change_taken_as_resolved": "10%"}, "Young's modulus": {"bar": "missed, with an error in a change of 20%, against a bar of 13% and 44% for predicting no change", "least_change_taken_as_resolved": "22%"}, "refractive index": {"bar": "missed, with an error in a change of 11%, against a bar of 3.5% and 22% for predicting no change", "least_change_taken_as_resolved": "13%"}, "mean bond length": {"bar": "missed, with an error in a change of 2.7% among films, against a bar of 2% and 22% for predicting no change", "least_change_taken_as_resolved": "4%"}, "mean coordination number": {"bar": "missed, with an error in a change of 13% (15% among films), against a bar of 10% and 69% for predicting no change", "least_change_taken_as_resolved": "17%"}}, "failed": {"Tauc gap, between like materials": "an error in a change of 29%, against a bar of 9% and 24% for predicting no change"}}, "atoms_in_the_cell": {"Ge": 26, "Se": 74}, "density_g_per_cm3": 4.115, "youngs_modulus_gpa": 14.054, "mean_coordination": 2.52, "mean_bond_length_angstrom": 2.377, "formation_energy_ev_per_atom": -0.154, "static_dielectric_constant": 8.136, "refractive_index": 2.454, "tauc_gap_ev": 1.772, "bulk_modulus_gpa": 11.722, "shear_modulus_gpa": 5.405, "electronic_dielectric_constant": 5.914, "hse06_gap_between_levels_at_gamma_ev": 1.761, "failures": [], "structure_from_the_learned_potential": {"cubic_cell_side_angstrom": 14.631, "positions_angstrom": {"Ge": [[1.81, 6.252, 9.749], [2.876, 3.363, 3.631], [13.892, 0.774, 3.913], [0.208, 10.661, 0.238], [0.993, 13.387, 2.33], [7.42, 9.046, 10.854], [13.376, 11.401, 7.873], [13.664, 4.329, 9.363], [9.1, 6.748, 4.105], [1.97, 11.665, 7.358], [8.969, 13.306, 0.496], [1.05, 5.313, 6.248], [8.885, 3.154, 3.377], [8.787, 11.648, 11.824], [12.049, 8.458, 4.688], [1.657, 13.275, 9.991], [5.533, 6.662, 10.363], [6.052, 3.154, 11.022], [1.544, 13.825, 13.536], [8.109, 0.548, 12.133], [5.557, 11.512, 6.536], [5.96, 2.117, 5.087], [6.343, 11.128, 1.784], [5.969, 5.222, 3.458], [9.751, 11.414, 3.648], [12.504, 0.354, 7.478]], "Se": [[12.743, 3.903, 14.007], [2.582, 6.629, 7.562], [10.989, 2.05, 8.218], [3.388, 7.123, 11.297], [0.734, 11.041, 2.53], [5.699, 4.094, 13.174], [11.888, 13.027, 8.688], [13.504, 4.659, 7.048], [12.371, 6.725, 3.108], [12.108, 2.668, 10.172], [6.501, 10.987, 11.913], [0.961, 3.058, 2.195], [10.271, 7.242, 2.117], [7.307, 4.055, 1.868], [1.129, 1.511, 13.179], [12.269, 9.4, 7.89], [5.804, 0.108, 12.587], [5.644, 9.489, 0.195], [5.153, 13.031, 4.735], [0.056, 11.99, 5.995], [9.139, 13.658, 10.64], [1.448, 14.509, 4.368], [8.389, 10.028, 2.323], [2.974, 12.842, 11.888], [4.873, 1.13, 10.675], [12.0, 10.621, 3.622], [0.593, 6.652, 4.408], [5.563, 4.589, 9.211], [10.704, 2.35, 2.075], [0.746, 11.055, 9.44], [8.061, 1.192, 4.449], [8.976, 11.734, 5.908], [6.0, 4.383, 5.639], [2.065, 9.864, 13.642], [3.732, 5.399, 2.721], [14.508, 7.663, 9.938], [13.836, 8.255, 6.22], [7.24, 14.476, 7.506], [12.06, 14.553, 5.204], [9.282, 0.818, 14.169], [7.076, 7.061, 12.127], [13.901, 3.131, 3.848], [8.366, 2.643, 11.052], [12.973, 9.155, 0.296], [6.322, 8.343, 8.87], [12.835, 6.172, 10.609], [6.808, 7.389, 3.809], [7.361, 10.044, 5.955], [10.0, 8.081, 5.842], [13.591, 14.451, 1.758], [2.923, 2.32, 14.531], [10.137, 13.503, 2.547], [3.381, 4.289, 13.31], [6.617, 13.281, 0.85], [9.64, 9.831, 10.555], [2.847, 13.689, 0.856], [0.093, 1.065, 7.97], [3.61, 10.079, 6.785], [13.715, 7.455, 13.496], [2.965, 13.676, 8.077], [9.918, 11.517, 13.898], [4.504, 11.249, 3.323], [5.43, 1.365, 7.291], [4.469, 1.623, 3.305], [9.663, 4.646, 5.026], [2.411, 7.924, 0.24], [14.245, 5.56, 0.183], [10.676, 4.053, 0.379], [0.065, 0.392, 10.206], [1.239, 3.986, 10.182], [6.347, 12.602, 8.53], [4.161, 8.492, 1.744], [14.127, 12.606, 13.617], [2.295, 3.274, 5.915]]}}, "structure_relaxed_by_dft": {"cubic_cell_side_angstrom": 14.613, "positions_angstrom": {"Ge": [[1.6, 6.286, 9.874], [2.971, 3.328, 3.639], [13.926, 0.781, 3.947], [0.331, 10.686, 0.143], [1.051, 13.361, 2.333], [7.246, 9.135, 10.845], [13.258, 11.356, 7.818], [13.463, 4.369, 9.32], [9.263, 6.656, 3.828], [1.906, 11.665, 7.279], [8.964, 13.351, 0.514], [1.031, 5.247, 6.262], [8.985, 2.939, 3.346], [8.707, 11.73, 11.792], [12.099, 8.453, 4.666], [1.561, 13.158, 10.028], [5.331, 6.719, 10.389], [5.946, 3.245, 11.065], [1.644, 13.832, 13.519], [8.02, 0.627, 12.162], [5.524, 11.503, 6.435], [6.036, 2.095, 5.132], [6.368, 11.111, 1.761], [6.128, 5.063, 3.307], [9.748, 11.389, 3.657], [12.443, 0.363, 7.508]], "Se": [[13.017, 3.862, 14.214], [2.385, 6.646, 7.687], [10.872, 2.049, 8.174], [3.205, 7.155, 11.399], [0.756, 11.01, 2.469], [5.618, 4.273, 13.185], [11.766, 12.988, 8.631], [13.472, 4.434, 6.969], [12.573, 6.818, 3.014], [11.891, 2.743, 10.155], [6.413, 11.094, 11.952], [1.029, 3.026, 2.233], [10.5, 7.299, 1.921], [7.416, 3.753, 1.77], [1.261, 1.524, 13.066], [12.126, 9.368, 7.85], [5.72, 0.23, 12.698], [5.702, 9.482, 0.137], [5.186, 13.01, 4.632], [14.57, 11.965, 5.948], [8.993, 13.742, 10.596], [1.493, 14.454, 4.394], [8.421, 10.016, 2.285], [2.988, 12.745, 11.849], [4.736, 1.227, 10.805], [12.007, 10.643, 3.663], [0.681, 6.686, 4.477], [5.404, 4.646, 9.234], [10.829, 2.05, 2.102], [0.717, 10.951, 9.329], [8.12, 1.076, 4.565], [8.926, 11.649, 5.905], [6.176, 4.39, 5.557], [2.251, 9.896, 13.634], [3.867, 5.291, 2.628], [14.305, 7.738, 10.086], [13.787, 8.184, 6.311], [7.144, 14.446, 7.576], [12.055, 14.58, 5.209], [9.256, 0.893, 14.168], [6.911, 7.141, 12.118], [13.943, 3.14, 3.87], [8.265, 2.732, 11.087], [13.109, 9.142, 14.561], [6.035, 8.455, 8.911], [12.518, 6.245, 10.394], [6.981, 7.24, 3.424], [7.296, 9.972, 5.93], [9.984, 7.985, 5.656], [13.648, 14.468, 1.768], [2.931, 2.377, 14.545], [10.194, 13.473, 2.539], [3.296, 4.385, 13.358], [6.625, 13.307, 0.919], [9.474, 9.898, 10.483], [2.927, 13.712, 0.876], [14.606, 1.094, 8.208], [3.525, 10.115, 6.597], [14.117, 7.315, 13.491], [2.86, 13.66, 8.127], [9.884, 11.575, 13.841], [4.524, 11.131, 3.285], [5.414, 1.432, 7.339], [4.557, 1.573, 3.336], [9.854, 4.576, 4.8], [2.388, 7.999, 0.378], [14.518, 5.517, 0.4], [10.94, 3.941, 0.616], [14.457, 0.17, 10.348], [0.992, 4.043, 10.316], [6.187, 12.545, 8.49], [4.287, 8.493, 1.756], [14.178, 12.675, 13.6], [2.392, 3.28, 5.939]]}}, "run_times": ["melt and quench on a learned NEP in LAMMPS, and an anneal on PET-MAD-S 1.6, 6 runs (100 atoms): 993 to 1,116 s each on 4 vCPUs (AMD EPYC).", "r²SCAN+rVV10 relaxation in VASP, 6 runs (100 atoms): 371 to 2,393 s each on 16 vCPUs (AMD EPYC, Intel Xeon).", "r²SCAN response to a field in VASP, 4 runs (100 atoms): 1,391 to 3,781 s each on 16 vCPUs (AMD EPYC, Intel Xeon).", "r²SCAN+rVV10 force constants in VASP, 4 runs (100 atoms): 448 to 1,057 s each on 16 vCPUs (AMD EPYC, Intel Xeon).", "r²SCAN+rVV10 elastic constants in VASP, 6 runs (100 atoms): 624 to 1,967 s each on 16 vCPUs (AMD EPYC, Intel Xeon).", "HSE06 levels in VASP, 4 runs (100 atoms): 123 to 212 s each on 16 vCPUs (AMD EPYC, Intel Xeon).", "r²SCAN optical spectrum in VASP, 4 runs (100 atoms): 357 to 948 s each on 16 vCPUs (AMD EPYC, Intel Xeon)."]}